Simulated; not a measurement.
{"formula": "C4H6N2O6", "space_group": "P-1", "property": "band gap under pressure", "method": {"name": "r²SCAN+rVV10, from cells of slightly less and more volume with the shape and atoms relaxed, at 0 K", "program": "dft", "known_error": "In our tests of r²SCAN on nine mostly stiff crystals without moments, the gap's dE/d ln V was on average 1.0 eV from the measured one and its dE/dP 7 meV per GPa, though a soft crystal's error per GPa can be many times that."}, "notes": ["Its molecules, chains or layers are only weakly bound to one another, so the modulus, and any slope per GPa, is rough.", "The remaining notes are on the crystal's structure and ground state.", "In a crystal of molecules, the gap in r²SCAN+rVV10 was typically 35 to 45% narrower than by G₀W₀ in our tests."], "structure": {"cell": {"a": 6.569, "b": 7.504, "c": 7.444, "alpha": 105.96, "beta": 93.54, "gamma": 115.82}, "sites": [["C", "2i", 0.1081, 0.3138, 0.0749], ["C", "2i", 0.1057, 0.7054, 0.6716], ["C", "2i", 0.1555, 0.1423, 0.3173], ["C", "2i", 0.2587, 0.2411, 0.1688], ["H", "2i", 0.0825, 0.8814, 0.5124], ["H", "2i", 0.1097, 0.5574, 0.8661], ["H", "2i", 0.392, 0.1583, 0.95], ["H", "2i", 0.3855, 0.8914, 0.2602], ["H", "2i", 0.4298, 0.6003, 0.6727], ["H", "2i", 0.4624, 0.7278, 0.2871], ["O", "2i", 0.1324, 0.3406, 0.9226], ["O", "2i", 0.2285, 0.0403, 0.3778], ["O", "2i", 0.2498, 0.6738, 0.5906], ["O", "2i", 0.2985, 0.0971, 0.0393], ["O", "2i", 0.4574, 0.433, 0.269], ["O", "2i", 0.4359, 0.7905, 0.1969], ["N", "2i", 0.009, 0.8145, 0.6115], ["N", "2i", 0.0363, 0.6378, 0.8204]], "relaxed_in": "r²SCAN+rVV10", "starting_structure": "a measured one from the Crystallography Open Database"}, "values": {"gap_slope_with_pressure_meV_per_GPa": -69.8, "gap_slope_with_log_volume_eV": 1.21, "least_direct_gap_slope_with_log_volume_eV": 1.45, "hydrostatic_bulk_modulus_GPa": 17.3}, "ground_state": {"method": "r²SCAN+rVV10", "program": "dft", "energy_above_hull_meV_per_atom": 121, "band_gap_eV": 3.46, "magnetic_order": "none"}, "notes_on_the_results": {"notes": ["With 2% less and more volume (steps of 0.02 in ln V), and the shape and atoms relaxed, the pressure changes by +0.38 and −0.31 GPa, which is a bulk modulus of 17.3 GPa. Each 1% of volume changes a by 0.14%, b by −0.10% and c by 0.62%, and the angles too.", "The r²SCAN+rVV10 gap changes by −25 meV when squeezed and by +24 meV when stretched, so dE/d ln V is 1.21 eV and dE/dP is −69.8 meV per GPa.", "The least direct gap changes by −29 meV when squeezed and by +29 meV when stretched, so its dE/d ln V is 1.45 eV and its dE/dP is −83.6 meV per GPa.", "The remaining notes are on the crystal's structure and ground state.", "Its volume ends 6% smaller than in the measured structure from which it began. The calculation leaves out thermal and zero-point expansion."]}, "run_times": {"this_property": ["r²SCAN+rVV10 relaxation in a fixed cell, 11 runs (36 atoms, 150 k-points): from 25 s (1 step) to 2.5 min (7 steps) on 16 vCPUs, summing to 13 min.", "r²SCAN+rVV10 single point with band energies, 3 runs (36 atoms, 36 k-points, bands at 38 k-points): 10 to 13 s each on 16 vCPUs (Intel Xeon), summing to 34 s.", "Together these used 3.5 vCPU-hours."]}}